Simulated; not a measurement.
{"formula": "HfN", "space_group": "Fm-3m", "property": "sound speeds, the Debye temperature, and rough estimates of the thermal conductivity", "method": {"name": "Christoffel's equation for sound, starting from the crystal as relaxed in PBE", "program": "dft", "run_in": "PBE", "by_quantity": ["Debye temperature, longitudinal speed of sound, transverse speed of sound: PBE, from the elastic constants"], "in_general": "The elastic constants, from strained cells in the ground state's own method, give the speeds and the Debye temperature. Cahill's model gives the conductivity of a glass, and Slack's formula a rough one for the crystal, with no scattering calculated and the anharmonicity guessed from Poisson's ratio. In our test on 51 measured crystals, with r²SCAN's elastic constants, Slack's was typically off by a factor of 2.6, either way. The ground state's own program gives the stresses. Our own scripts fit the elastic constants to them, and apply the published formulas."}, "structure": {"cell": {"a": 4.547}, "sites": [["Hf", "4a", 0, 0, 0], ["N", "4b", 0.5, 0.5, 0.5]], "relaxed_in": "PBE", "starting_structure": "a measured one from the Crystallography Open Database"}, "values": {"longitudinal_sound_speed_of_a_polycrystal_in_km/s": 5.86, "shear_sound_speed_of_a_polycrystal_in_km/s": 3.34, "Debye_mean_of_the_sound_speeds_in_km/s": 3.67, "highest_sound_speed_in_any_direction_in_km/s": 6.49, "lowest_sound_speed_in_any_direction_in_km/s": 2.9, "acoustic_impedance_of_a_polycrystal_in_MRayl": 79.7, "Debye_temperature_from_the_elastic_constants_in_K": 481, "least_lattice_thermal_conductivity_at_300_K_by_Cahill's_model_in_W/(m_K)": 1.15, "lattice_thermal_conductivity_at_300_K_by_Slack's_formula_in_W/(m_K)": null}, "notes_on_the_results": {"notes": ["Sound, from the elastic constants by the DFT code's PBE: in a polycrystal 5.86 km/s lengthwise and 3.34 in shear, from a bulk modulus of 265 GPa, a shear modulus of 152 GPa and a density of 13.60 g/cm³. Its acoustic impedance is 79.7 MRayl.", "The three waves' speeds in km/s are 6.49, 2.90 and 2.90 along a. Over all directions they range from 2.90 to 6.49.", "Debye temperature: 481 K, from a mean speed of 3.67 km/s, which is over the single crystal's directions and weights the slowest waves most.", "Cahill's model gives 1.15 W/(m K) at 300 K for the conductivity that its lattice would have as a glass, which is roughly the least that it could have.", "In PBE it is a metal, whose electrons carry and scatter heat, so Slack's estimate is left out."]}, "run_times": {"this_calculation": ["PBE relaxation in a fixed cell for the elastic constants, 2 runs (2 atoms, 25×25×25 k-mesh, 1 step): 6 to 11 s each on 16 vCPUs (Intel Xeon)."]}}